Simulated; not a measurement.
{"formula": "Sc2RhAl", "space_group": "Fm-3m", "property": "orbital make-up of the electronic states", "method": {"name": "r²SCAN, with Löwdin's projections of the states", "program": "our DFT code", "known_error": "In our tests on 61 crystals, our DFT code and VASP agreed within 0.05 eV on a centre and 1 point on a share nine times in ten, but another choice of orbitals often changes a share by 10 to 60% of itself, and typically moves a centre by 0.1 eV, or by 0.3 for an early metal's d and 0.7 for a metal's p."}, "notes": ["Our DFT code projects the states on free atoms' orbitals, made orthogonal by Löwdin's method, and our own script averages over energy, so counts and shares are approximate.", "A shell's centre is the mean energy of the middle 80% of its filled states, over all its element's atoms, and its marks are the means around their 10% and 90% points. Its count includes its share of the bonds, so a formally empty shell has one too.", "Energies are from the Fermi level, and states are counted down to −12 eV, or −17 for Sc 3d and Al 3p. A shell may have gaps between its marks, so its centre is a mean and needn't be a level. Weight in a distant band can pull a mark far out, and the centre too.", "Densities of states are of both spins, and are converged to about 5%, except beside narrow peaks and in dips. Those at the Fermi level are averaged over about 0.1 eV, so beside a steep edge they take in its tail.", "The rest of the states lies in shells that aren't named, such as most elements' outer s, or in no orbital, as between the atoms. Most metals' empty p shells aren't projected on, so their neighbours' counts and shares take in part of that weight.", "The d shell of Sc is wide enough to take in part of the neighbours' states, so its weight in the filled states and at the Fermi level can be too high."], "caution": "The crystal's structure or ground state is in some doubt; see the notes after the results.", "structure": {"cell": {"a": 6.602}, "sites": [["Sc", "8c", 0.25, 0.25, 0.25], ["Rh", "4a", 0, 0, 0], ["Al", "4b", 0.5, 0.5, 0.5]], "relaxed_in": "r²SCAN", "starting_structure": "a calculated one from the Alexandria database"}, "values": {"filled_shells": {"Sc 3d": {"electrons_per_atom": 1.8, "centre_eV": -2.11, "lower_mark_eV": -4.3, "upper_mark_eV": -0.4}, "Rh 4d": {"electrons_per_atom": 8.3, "centre_eV": -2.74, "lower_mark_eV": -3.6, "upper_mark_eV": -1.6}, "Al 3p": {"electrons_per_atom": 2.6, "centre_eV": -2.46, "lower_mark_eV": -4.2, "upper_mark_eV": -0.7}}, "states_at_the_fermi_level_per_eV_per_atom": 0.51, "mean_states_per_eV_per_atom_in_ranges_from_the_fermi_level": {"−1.5 to 0 eV": 0.59, "−0.3 to 0 eV": 0.49, "0 to 0.3 eV": 0.42, "0 to 1.5 eV": 1.02}, "shares_at_the_fermi_level_percent": {"Sc 3d": 49, "Rh 4d": 22, "Al 3p": 16, "the rest": 14}, "states_at_the_fermi_level_per_eV_per_atom_of_its_element": {"Sc 3d": 0.49, "Rh 4d": 0.44, "Al 3p": 0.32}}, "ground_state": {"method": "r²SCAN", "program": "our DFT code", "energy_above_hull_meV_per_atom": 85, "magnetic_order": "none"}, "notes_on_the_results": {"notes": ["Within 1.5 eV of the Fermi level the density of states, per eV and atom and averaged over about 0.1 eV, is highest (1.65) at +0.90 eV. Within 1.5 eV of the Fermi level it is lowest (0.37) at +0.25 eV.", "The remaining notes are on the crystal's structure and ground state.", "Another structure of this formula, one from Alexandria in space group P4/mmm, lies 55 meV per atom below the crystal."]}, "run_times": {"this_property": ["Our DFT code, r²SCAN single point with density of states (4 atoms, 9×9×9 k-mesh, 17×17×17 k-mesh for the density of states): 15 s on 4 vCPUs (Intel Xeon)."]}}